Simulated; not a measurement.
{"material": "amorphous ZrO₂ on Si", "family": "amorphous oxides melted in DFT on cubic channels", "design": {"channel": "Si", "host": "Zr", "guest": null, "share": 0.5, "nitrogen": 0}, "what": "one periodic stack of amorphous ZrO₂ and Si(001), with two interfaces", "formula": "Zr37O90Si88", "method": "A stack is periodic, with two abrupt interfaces on Si(001), and has no native oxide, interlayer, hydrogen or fixed charge. The insulator has just enough extra anions to take the electrons of the faces' cut bonds. The insulator was first melted and quenched between the faces by the learned potential PET-MAD. It was melted again by Langevin dynamics in r²SCAN (420 eV, Γ point, steps of 3 fs, every mass set to 25 u), for 3.6 ps at 4500 K, and cooled over 8.1 ps. The channel was held as the potential had left it, and its outer three planes were freed below 1100 K. Then r²SCAN relaxed it for up to about eight steps at one k-point, with the channel's inner planes held, and lined up the two sides by the potentials at their atoms. The insulator's edges are medians over 6 cells of the glass alone, which PET-MAD quenched and r²SCAN relaxed. They are from PBE0 with 1/ε∞ of exact exchange, in one snapshot of PET-MAD's zero-point and 300 K vibrations. The channel's edges are HSE06's at r²SCAN's lattice, with the valence edge raised as spin–orbit coupling raises r²SCAN's. The code is our DFT code, but for the channel's lattice and spin–orbit shift and the glass's ε∞, which are VASP's.", "check_against_measurements": {"summary": "This method failed its check, on eight pairs whose measured values were already known, all by internal photoemission in one group. The insulator's conduction edge over the channel's valence edge was 0.46 eV off about its mean miss (root mean square), where 0.35 was asked. The same stacks gave about 0.6 without the DFT melt, and one value for every pair would give 0.22. The edge lay 0.4 eV too low on silicon, on average, with ZrO₂'s 0.9 eV too low, and 0.4 eV too high on Ge and GaAs. Barriers for holes weren't scored. The channel's gap, which the barrier for electrons subtracts, is unchecked, as are the density, the permittivity and the bonds.", "properties": {}}, "caveats": ["The channel's faces keep much of the shape that the potential gave them. In trials, about three quarters of silicon's bonds to the insulator outlasted the DFT melt, and a third of Ge's and GaAs's. A silica-rich glass may melt only in part, as half or more of a silica layer's bonds outlasted it too.", "A stack has a gap if r²SCAN gives it over 0.3 eV at its one k-point. The others are averaged in, and the mean is unsound if they are the majority.", "By our own rule, a cell is partly crystallised if its cations' strongest Bragg peak is over half a perfect crystal's. Glassy ones have 0.15 to 0.4 of it, and some lie between.", "The hybrid's gaps of these glasses can miss those of real films by about 2 eV either way. Silica's is 9.9 eV against a measured 8.9 (Afanas'ev and Stesmans, 2000)."], "against_photoemission": "In this design's mean, the insulator's conduction edge over the channel's valence edge is 0.56 eV below the median of 3 series of measurements (whose values span 1.0 eV), and the barrier for holes is 0.21 eV above the median of 3 series of measurements (whose values span 0.6 eV). Without the DFT melt, the insulator's conduction edge over the channel's valence edge is 0.84 eV below the median of 3 series of measurements (whose values span 1.0 eV), and the barrier for holes is 0.49 eV above the median of 3 series of measurements (whose values span 0.6 eV).", "this_stack": {"electron_barrier_ev": 0.961, "hole_barrier_ev": 3.37, "r2scan_gap_at_one_k_point_ev": 1.157}, "mean_of_all_stacks": {"electron_barrier_ev": 1.119, "hole_barrier_ev": 3.212, "percent_with_a_gap": 100.0}, "partly_crystallised": false, "strongest_bragg_peak_of_the_cations": 0.188, "mean_atom_of_the_channel_faces": {"bonds_to_insulator_anions": 2.0, "bonds_to_insulator_cations": 0.062, "bonds_along_the_face": 0.0, "share_with_under_four_bonds": 0.0}, "largest_force_left_ev_angstrom": 0.233, "without_the_dft_melt": {"electron_barrier_ev": null, "hole_barrier_ev": null, "why_null": "On silicon, melts by this potential put the conduction edges of Al₂O₃, AlN and ZrO₂ 0.9 to 1.7 eV below those from internal photoemission, so such melts' barriers are left null where the cations are mostly Al or mostly Zr."}, "share_of_face_bonds_that_outlasted_the_dft_melt": 0.62, "share_of_insulator_bonds_that_outlasted_it": 0.17, "oxygen_oxygen_bonds": 0, "structure_from_learned_potential": {"lattice_angstrom": [[10.88, 0.0, 0.0], [0.0, 10.88, 0.0], [0.0, 0.0, 30.51]], "sites_fractional": [["Si", 0.9798, 0.9816, 0.4384], ["Si", 0.2756, 0.2785, 0.4405], ["Si", 0.0131, 0.5257, 0.4462], ["Si", 0.2242, 0.7303, 0.4457], ["Si", 0.5163, 0.0291, 0.4456], ["Si", 0.7305, 0.2368, 0.4477], ["Si", 0.4834, 0.486, 0.4434], ["Si", 0.7796, 0.7742, 0.4496], ["Si", 0.1196, 0.3801, 0.4024], ["Si", 0.3768, 0.1284, 0.3981], ["Si", 0.1243, 0.8711, 0.3987], ["Si", 0.3708, 0.6265, 0.4015], ["Si", 0.6304, 0.3806, 0.4017], ["Si", 0.8652, 0.1257, 0.4001], ["Si", 0.6262, 0.8758, 0.4062], ["Si", 0.8752, 0.6318, 0.4013], ["Si", 0.9986, 0.2494, 0.3579], ["Si", 0.2498, 0.0001, 0.3563], ["Si", 0.9994, 0.7494, 0.3549], ["Si", 0.2483, 0.5001, 0.3565], ["Si", 0.5053, 0.2544, 0.3559], ["Si", 0.7443, 0.9975, 0.3566], ["Si", 0.5013, 0.7519, 0.359], ["Si", 0.7525, 0.5041, 0.3572], ["Si", 0.125, 0.125, 0.312], ["Si", 0.375, 0.375, 0.312], ["Si", 0.125, 0.625, 0.312], ["Si", 0.375, 0.875, 0.312], ["Si", 0.625, 0.125, 0.312], ["Si", 0.875, 0.375, 0.312], ["Si", 0.625, 0.625, 0.312], ["Si", 0.875, 0.875, 0.312], ["Si", 0.0, 0.0, 0.2674], ["Si", 0.25, 0.25, 0.2674], ["Si", 0.0, 0.5, 0.2674], ["Si", 0.25, 0.75, 0.2674], ["Si", 0.5, 0.0, 0.2674], ["Si", 0.75, 0.25, 0.2674], ["Si", 0.5, 0.5, 0.2674], ["Si", 0.75, 0.75, 0.2674], ["Si", 0.125, 0.375, 0.2229], ["Si", 0.375, 0.125, 0.2229], ["Si", 0.125, 0.875, 0.2229], ["Si", 0.375, 0.625, 0.2229], ["Si", 0.625, 0.375, 0.2229], ["Si", 0.875, 0.125, 0.2229], ["Si", 0.625, 0.875, 0.2229], ["Si", 0.875, 0.625, 0.2229], ["Si", 0.0, 0.25, 0.1783], ["Si", 0.25, 0.0, 0.1783], ["Si", 0.0, 0.75, 0.1783], ["Si", 0.25, 0.5, 0.1783], ["Si", 0.5, 0.25, 0.1783], ["Si", 0.75, 0.0, 0.1783], ["Si", 0.5, 0.75, 0.1783], ["Si", 0.75, 0.5, 0.1783], ["Si", 0.125, 0.125, 0.1337], ["Si", 0.375, 0.375, 0.1337], ["Si", 0.125, 0.625, 0.1337], ["Si", 0.375, 0.875, 0.1337], ["Si", 0.625, 0.125, 0.1337], ["Si", 0.875, 0.375, 0.1337], ["Si", 0.625, 0.625, 0.1337], ["Si", 0.875, 0.875, 0.1337], ["Si", 0.0027, 0.9962, 0.0881], ["Si", 0.2485, 0.2508, 0.0894], ["Si", 0.9985, 0.5001, 0.0873], ["Si", 0.2499, 0.7512, 0.0867], ["Si", 0.5001, 0.9994, 0.0869], ["Si", 0.7499, 0.2491, 0.086], ["Si", 0.503, 0.4972, 0.0877], ["Si", 0.7506, 0.7485, 0.0884], ["Si", 0.1232, 0.3722, 0.0435], ["Si", 0.3698, 0.1263, 0.0437], ["Si", 0.1252, 0.874, 0.0395], ["Si", 0.3766, 0.6229, 0.0434], ["Si", 0.6257, 0.3743, 0.0389], ["Si", 0.8774, 0.1184, 0.0427], ["Si", 0.6249, 0.8694, 0.0423], ["Si", 0.873, 0.6242, 0.0416], ["Si", 0.0168, 0.2291, 0.998], ["Si", 0.2269, 0.0284, 0.9961], ["Si", 0.9817, 0.7611, 0.9947], ["Si", 0.2673, 0.4801, 0.9997], ["Si", 0.469, 0.2699, 0.9978], ["Si", 0.7762, 0.9671, 0.9989], ["Si", 0.5179, 0.7259, 0.997], ["Si", 0.7294, 0.525, 0.9936], ["Zr", 0.8875, 0.3964, 0.5453], ["O", 0.4271, 0.9464, 0.595], ["O", 0.4709, 0.1033, 0.7722], ["O", 0.2347, 0.943, 0.7723], ["O", 0.2553, 0.0359, 0.5474], ["O", 0.2517, 0.5154, 0.7339], ["O", 0.4288, 0.6983, 0.5692], ["O", 0.2385, 0.3471, 0.7955], ["O", 0.7128, 0.6815, 0.8308], ["O", 0.4901, 0.598, 0.8244], ["O", 0.3355, 0.2149, 0.8634], ["O", 0.0531, 0.0656, 0.4727], ["Zr", 0.6573, 0.4864, 0.8103], ["O", 0.6635, 0.6213, 0.7425], ["O", 0.2478, 0.6806, 0.7922], ["Zr", 0.2892, 0.1032, 0.8035], ["Zr", 0.2827, 0.6989, 0.7221], ["Zr", 0.8587, 0.3669, 0.9046], ["O", 0.1798, 0.8331, 0.5923], ["Zr", 0.7538, 0.0835, 0.8945], ["O", 0.5243, 0.4822, 0.5867], ["O", 0.9266, 0.7634, 0.5948], ["O", 0.2405, 0.7437, 0.8849], ["O", 0.4962, 0.8705, 0.861], ["O", 0.5945, 0.123, 0.6091], ["Zr", 0.1283, 0.3645, 0.6031], ["O", 0.0391, 0.4308, 0.8851], ["Zr", 0.1174, 0.9938, 0.7233], ["O", 0.6989, 0.7813, 0.6585], ["O", 0.5912, 0.0995, 0.8568], ["O", 0.7436, 0.7298, 0.4989], ["O", 0.8428, 0.2312, 0.5798], ["Zr", 0.567, 0.4689, 0.7034], ["Zr", 0.7007, 0.1463, 0.5519], ["O", 0.4229, 0.4283, 0.6581], ["O", 0.6572, 0.8757, 0.771], ["Zr", 0.6053, 0.9244, 0.6202], ["O", 0.1165, 0.1681, 0.8259], ["O", 0.9751, 0.4634, 0.5982], ["O", 0.1039, 0.1455, 0.6068], ["Zr", 0.2798, 0.0652, 0.6207], ["O", 0.7872, 0.4856, 0.9466], ["O", 0.4505, 0.0097, 0.4936], ["O", 0.4561, 0.7793, 0.9525], ["Zr", 0.5925, 0.7755, 0.7135], ["O", 0.5445, 0.2531, 0.543], ["O", 0.8796, 0.867, 0.9819], ["Zr", 0.5135, 0.1279, 0.7062], ["O", 0.8898, 0.8779, 0.4645], ["O", 0.7354, 0.4013, 0.7484], ["O", 0.7345, 0.5209, 0.6684], ["Zr", 0.6539, 0.0522, 0.7946], ["O", 0.7227, 0.015, 0.9519], ["Zr", 0.3732, 0.578, 0.6216], ["O", 0.943, 0.4784, 0.4893], ["O", 0.2449, 0.2183, 0.4889], ["Zr", 0.8339, 0.2366, 0.7316], ["O", 0.2745, 0.7904, 0.4905], ["Zr", 0.4947, 0.2943, 0.6159], ["Zr", 0.8255, 0.8659, 0.5454], ["Zr", 0.171, 0.8214, 0.8251], ["O", 0.7966, 0.9608, 0.8393], ["O", 0.7597, 0.5359, 0.5654], ["O", 0.2867, 0.9818, 0.9503], ["O", 0.3865, 0.3739, 0.4564], ["Zr", 0.1572, 0.3456, 0.7293], ["O", 0.0206, 0.7104, 0.8517], ["Zr", 0.3154, 0.8426, 0.5521], ["O", 0.7762, 0.2696, 0.4977], ["O", 0.2604, 0.4919, 0.8614], ["O", 0.2361, 0.9769, 0.6734], ["O", 0.7972, 0.4372, 0.8454], ["Zr", 0.9258, 0.084, 0.6245], ["O", 0.2658, 0.9653, 0.8521], ["Zr", 0.3605, 0.8686, 0.9072], ["O", 0.7949, 0.1755, 0.7982], ["O", 0.3703, 0.3786, 0.9847], ["O", 0.8741, 0.1983, 0.6701], ["O", 0.6223, 0.6261, 0.9814], ["O", 0.9143, 0.1602, 0.8782], ["O", 0.3935, 0.1682, 0.6578], ["O", 0.5406, 0.5494, 0.4869], ["O", 0.4396, 0.7743, 0.7542], ["Zr", 0.8558, 0.5478, 0.7219], ["O", 0.9737, 0.3926, 0.7319], ["Zr", 0.5141, 0.2478, 0.886], ["O", 0.2476, 0.4903, 0.5878], ["O", 0.5419, 0.377, 0.8434], ["Zr", 0.5945, 0.6105, 0.5452], ["O", 0.471, 0.6503, 0.6822], ["O", 0.1214, 0.6254, 0.4581], ["O", 0.9433, 0.6442, 0.6701], ["Zr", 0.5491, 0.7646, 0.8146], ["O", 0.5906, 0.2865, 0.6803], ["O", 0.4852, 0.4423, 0.7601], ["Zr", 0.8029, 0.6451, 0.6224], ["O", 0.9975, 0.9494, 0.6638], ["O", 0.7039, 0.2576, 0.9053], ["Zr", 0.8745, 0.7691, 0.8188], ["Zr", 0.34, 0.51, 0.7997], ["O", 0.0267, 0.7006, 0.9486], ["O", 0.4965, 0.2131, 0.9498], ["Zr", 0.0719, 0.778, 0.6468], ["Zr", 0.0898, 0.1205, 0.5328], ["O", 0.6131, 0.1427, 0.455], ["O", 0.3311, 0.2383, 0.5838], ["O", 0.124, 0.797, 0.7151], ["O", 0.9613, 0.0032, 0.5536], ["O", 0.057, 0.3006, 0.5414], ["O", 0.1237, 0.1313, 0.9811], ["O", 0.9523, 0.2872, 0.9556], ["O", 0.687, 0.11, 0.7303], ["O", 0.5388, 0.9518, 0.6824], ["O", 0.977, 0.1154, 0.7484], ["O", 0.6726, 0.7689, 0.578], ["Zr", 0.3901, 0.1658, 0.525], ["Zr", 0.9515, 0.0853, 0.8175], ["O", 0.218, 0.1618, 0.7399], ["O", 0.2137, 0.5305, 0.9535], ["O", 0.1614, 0.3347, 0.6666], ["O", 0.901, 0.6752, 0.7653], ["O", 0.2343, 0.6721, 0.6561], ["Zr", 0.1817, 0.3263, 0.8594], ["Zr", 0.1215, 0.6022, 0.9046], ["O", 0.7078, 0.9886, 0.521], ["O", 0.0096, 0.909, 0.8015], ["O", 0.7758, 0.9841, 0.6017]]}, "structure_after_r2scan_melt": {"lattice_angstrom": [[10.88, 0.0, 0.0], [0.0, 10.88, 0.0], [0.0, 0.0, 30.51]], "sites_fractional": [["Si", 0.9816, 0.9682, 0.4458], ["Si", 0.2666, 0.2794, 0.447], ["Si", 0.0203, 0.5286, 0.4494], ["Si", 0.2345, 0.7296, 0.4489], ["Si", 0.5161, 0.0151, 0.444], ["Si", 0.6937, 0.2439, 0.4522], ["Si", 0.4795, 0.4764, 0.4483], ["Si", 0.7706, 0.7673, 0.4458], ["Si", 0.1216, 0.3819, 0.4036], ["Si", 0.3694, 0.1287, 0.4038], ["Si", 0.13, 0.8691, 0.4024], ["Si", 0.3756, 0.6233, 0.405], ["Si", 0.618, 0.3769, 0.401], ["Si", 0.8892, 0.1215, 0.4027], ["Si", 0.6238, 0.8732, 0.402], ["Si", 0.8773, 0.6261, 0.4027], ["Si", 0.0038, 0.2491, 0.3573], ["Si", 0.2518, 0.9999, 0.3578], ["Si", 0.9992, 0.7486, 0.356], ["Si", 0.2493, 0.5025, 0.3573], ["Si", 0.4951, 0.2478, 0.3564], ["Si", 0.7501, 0.0029, 0.3577], ["Si", 0.4979, 0.7476, 0.3577], ["Si", 0.7526, 0.5003, 0.3585], ["Si", 0.125, 0.125, 0.312], ["Si", 0.375, 0.375, 0.312], ["Si", 0.125, 0.625, 0.312], ["Si", 0.375, 0.875, 0.312], ["Si", 0.625, 0.125, 0.312], ["Si", 0.875, 0.375, 0.312], ["Si", 0.625, 0.625, 0.312], ["Si", 0.875, 0.875, 0.312], ["Si", 0.0, 0.0, 0.2674], ["Si", 0.25, 0.25, 0.2674], ["Si", 0.0, 0.5, 0.2674], ["Si", 0.25, 0.75, 0.2674], ["Si", 0.5, 0.0, 0.2674], ["Si", 0.75, 0.25, 0.2674], ["Si", 0.5, 0.5, 0.2674], ["Si", 0.75, 0.75, 0.2674], ["Si", 0.125, 0.375, 0.2229], ["Si", 0.375, 0.125, 0.2229], ["Si", 0.125, 0.875, 0.2229], ["Si", 0.375, 0.625, 0.2229], ["Si", 0.625, 0.375, 0.2229], ["Si", 0.875, 0.125, 0.2229], ["Si", 0.625, 0.875, 0.2229], ["Si", 0.875, 0.625, 0.2229], ["Si", 0.0, 0.25, 0.1783], ["Si", 0.25, 0.0, 0.1783], ["Si", 0.0, 0.75, 0.1783], ["Si", 0.25, 0.5, 0.1783], ["Si", 0.5, 0.25, 0.1783], ["Si", 0.75, 0.0, 0.1783], ["Si", 0.5, 0.75, 0.1783], ["Si", 0.75, 0.5, 0.1783], ["Si", 0.125, 0.125, 0.1337], ["Si", 0.375, 0.375, 0.1337], ["Si", 0.125, 0.625, 0.1337], ["Si", 0.375, 0.875, 0.1337], ["Si", 0.625, 0.125, 0.1337], ["Si", 0.875, 0.375, 0.1337], ["Si", 0.625, 0.625, 0.1337], ["Si", 0.875, 0.875, 0.1337], ["Si", 0.9985, 0.0017, 0.0873], ["Si", 0.251, 0.2464, 0.0894], ["Si", 0.9972, 0.4984, 0.0867], ["Si", 0.2487, 0.7512, 0.0882], ["Si", 0.5023, 0.9958, 0.0863], ["Si", 0.7526, 0.2471, 0.0885], ["Si", 0.4983, 0.5031, 0.0875], ["Si", 0.7499, 0.7476, 0.0883], ["Si", 0.1269, 0.3712, 0.0433], ["Si", 0.3685, 0.117, 0.043], ["Si", 0.1227, 0.8708, 0.0425], ["Si", 0.3691, 0.6217, 0.0418], ["Si", 0.6234, 0.3709, 0.0458], ["Si", 0.87, 0.1258, 0.0392], ["Si", 0.6261, 0.8709, 0.0408], ["Si", 0.8681, 0.6188, 0.0404], ["Si", 0.0224, 0.2326, 0.9968], ["Si", 0.2225, 0.0172, 0.9981], ["Si", 0.98, 0.7634, 0.9995], ["Si", 0.2747, 0.4707, 0.9974], ["Si", 0.4808, 0.2631, 0.0039], ["Si", 0.7726, 0.9711, 0.9944], ["Si", 0.5153, 0.7263, 0.9967], ["Si", 0.717, 0.5075, 0.9972], ["Zr", 0.7174, 0.2505, 0.6897], ["O", 0.3166, 0.7476, 0.7474], ["O", 0.2591, 0.2894, 0.8], ["O", 0.4065, 0.8384, 0.6753], ["O", 0.2826, 0.7939, 0.4937], ["O", 0.9717, 0.4878, 0.4969], ["O", 0.4597, 0.5516, 0.5917], ["O", 0.3586, 0.1363, 0.8566], ["O", 0.0815, 0.6636, 0.6997], ["O", 0.4993, 0.9279, 0.7531], ["O", 0.4253, 0.5003, 0.8913], ["O", 0.0311, 0.0231, 0.493], ["Zr", 0.3898, 0.3302, 0.8498], ["O", 0.6515, 0.928, 0.8235], ["O", 0.7287, 0.8421, 0.7347], ["Zr", 0.4705, 0.0044, 0.819], ["Zr", 0.3498, 0.2601, 0.7374], ["Zr", 0.9389, 0.6997, 0.8944], ["O", 0.9464, 0.2641, 0.5542], ["Zr", 0.6327, 0.1388, 0.9094], ["O", 0.84, 0.6966, 0.6838], ["O", 0.7583, 0.6822, 0.5873], ["O", 0.4818, 0.77, 0.9447], ["O", 0.8523, 0.5853, 0.8509], ["O", 0.1836, 0.9516, 0.6633], ["Zr", 0.9816, 0.0535, 0.6501], ["O", 0.2529, 0.7189, 0.8934], ["Zr", 0.8244, 0.7949, 0.6282], ["O", 0.2678, 0.598, 0.6523], ["O", 0.1153, 0.9522, 0.8409], ["O", 0.7253, 0.6986, 0.4907], ["O", 0.3189, 0.2805, 0.6187], ["Zr", 0.9091, 0.5296, 0.6874], ["Zr", 0.7548, 0.2559, 0.5583], ["O", 0.5274, 0.9858, 0.8901], ["O", 0.8379, 0.9928, 0.6161], ["Zr", 0.4654, 0.7232, 0.6209], ["O", 0.1702, 0.2588, 0.7202], ["O", 0.9219, 0.1986, 0.6869], ["O", 0.4535, 0.0169, 0.6041], ["Zr", 0.3048, 0.9393, 0.7194], ["O", 0.8703, 0.88, 0.875], ["O", 0.4684, 0.9726, 0.4921], ["O", 0.7196, 0.9925, 0.9436], ["Zr", 0.7024, 0.5974, 0.8083], ["O", 0.2572, 0.035, 0.5539], ["O", 0.8877, 0.8761, 0.9854], ["Zr", 0.1923, 0.1207, 0.8261], ["O", 0.8737, 0.8698, 0.4597], ["O", 0.7583, 0.707, 0.9201], ["O", 0.9962, 0.4506, 0.7402], ["Zr", 0.5611, 0.7822, 0.7156], ["O", 0.2231, 0.3606, 0.8876], ["Zr", 0.6457, 0.6108, 0.5384], ["O", 0.8394, 0.2181, 0.4411], ["O", 0.1995, 0.232, 0.4923], ["Zr", 0.1574, 0.7678, 0.6402], ["O", 0.5351, 0.5299, 0.4936], ["Zr", 0.6385, 0.0357, 0.6185], ["Zr", 0.2401, 0.5944, 0.7265], ["Zr", 0.2481, 0.5408, 0.9098], ["O", 0.0353, 0.7218, 0.8351], ["O", 0.1791, 0.5907, 0.7896], ["O", 0.2767, 0.96, 0.952], ["O", 0.3744, 0.3735, 0.4625], ["Zr", 0.6887, 0.8592, 0.8852], ["O", 0.7347, 0.4587, 0.9461], ["Zr", 0.1093, 0.1301, 0.5345], ["O", 0.6293, 0.1112, 0.4497], ["O", 0.3612, 0.4512, 0.7221], ["O", 0.5423, 0.295, 0.7102], ["O", 0.9691, 0.3676, 0.8266], ["Zr", 0.7003, 0.0161, 0.7583], ["O", 0.3488, 0.8725, 0.8397], ["Zr", 0.6195, 0.562, 0.9059], ["O", 0.8765, 0.9611, 0.783], ["O", 0.3798, 0.3616, 0.985], ["O", 0.7818, 0.207, 0.7583], ["O", 0.6014, 0.6072, 0.9835], ["O", 0.0638, 0.5328, 0.8887], ["O", 0.7391, 0.4415, 0.6905], ["O", 0.9621, 0.4858, 0.6298], ["O", 0.5718, 0.137, 0.7875], ["Zr", 0.932, 0.8121, 0.7411], ["O", 0.776, 0.1436, 0.8602], ["Zr", 0.0338, 0.3395, 0.8893], ["O", 0.8701, 0.6466, 0.7713], ["O", 0.9758, 0.2996, 0.9515], ["Zr", 0.9659, 0.4501, 0.5621], ["O", 0.2985, 0.7903, 0.5967], ["O", 0.1314, 0.627, 0.4608], ["O", 0.1025, 0.1226, 0.6061], ["Zr", 0.5606, 0.4814, 0.7231], ["O", 0.4838, 0.3613, 0.7933], ["O", 0.9465, 0.9109, 0.6873], ["Zr", 0.0033, 0.2627, 0.7442], ["O", 0.1557, 0.4713, 0.5699], ["O", 0.5548, 0.2015, 0.9624], ["Zr", 0.9299, 0.0365, 0.8407], ["Zr", 0.6648, 0.2917, 0.81], ["O", 0.0336, 0.1352, 0.7889], ["O", 0.6088, 0.7006, 0.8579], ["Zr", 0.2967, 0.1009, 0.6235], ["Zr", 0.3015, 0.4628, 0.6064], ["O", 0.5335, 0.6195, 0.6787], ["O", 0.309, 0.0527, 0.7761], ["O", 0.1176, 0.8644, 0.756], ["O", 0.6793, 0.2919, 0.5014], ["O", 0.6799, 0.0665, 0.691], ["O", 0.1251, 0.1256, 0.9843], ["O", 0.5552, 0.2531, 0.8673], ["O", 0.3522, 0.1105, 0.6916], ["O", 0.6316, 0.8428, 0.6421], ["O", 0.0091, 0.7854, 0.6081], ["O", 0.7704, 0.4512, 0.5607], ["Zr", 0.3766, 0.8882, 0.5381], ["Zr", 0.9992, 0.5436, 0.8076], ["O", 0.6569, 0.4584, 0.8537], ["O", 0.027, 0.7064, 0.9527], ["O", 0.699, 0.4428, 0.7721], ["O", 0.5719, 0.6433, 0.7624], ["O", 0.5222, 0.7683, 0.5584], ["Zr", 0.1902, 0.7921, 0.8106], ["Zr", 0.359, 0.8613, 0.9082], ["O", 0.6959, 0.2292, 0.6253], ["O", 0.0528, 0.1623, 0.8722], ["O", 0.6779, 0.0872, 0.5591]]}, "structure_after_r2scan": {"lattice_angstrom": [[10.88, 0.0, 0.0], [0.0, 10.88, 0.0], [0.0, 0.0, 30.51]], "sites_fractional": [["Si", 0.9819, 0.9758, 0.4489], ["Si", 0.2698, 0.281, 0.4461], ["Si", 0.0223, 0.5315, 0.4469], ["Si", 0.2301, 0.736, 0.4469], ["Si", 0.5173, 0.0181, 0.446], ["Si", 0.693, 0.2518, 0.4537], ["Si", 0.4766, 0.4855, 0.4505], ["Si", 0.7752, 0.7728, 0.4443], ["Si", 0.1254, 0.3834, 0.4027], ["Si", 0.3718, 0.1279, 0.4038], ["Si", 0.1255, 0.8769, 0.4029], ["Si", 0.3763, 0.6294, 0.4048], ["Si", 0.6122, 0.3834, 0.4018], ["Si", 0.8907, 0.1248, 0.4036], ["Si", 0.6258, 0.8766, 0.4023], ["Si", 0.8775, 0.6282, 0.4011], ["Si", 0.0057, 0.2528, 0.3571], ["Si", 0.2499, 0.0021, 0.358], ["Si", 0.0019, 0.7521, 0.3563], ["Si", 0.2529, 0.5046, 0.3574], ["Si", 0.4973, 0.2499, 0.3568], ["Si", 0.7528, 0.0045, 0.3582], ["Si", 0.5013, 0.7503, 0.3579], ["Si", 0.7495, 0.5001, 0.358], ["Si", 0.125, 0.125, 0.312], ["Si", 0.375, 0.375, 0.312], ["Si", 0.125, 0.625, 0.312], ["Si", 0.375, 0.875, 0.312], ["Si", 0.625, 0.125, 0.312], ["Si", 0.875, 0.375, 0.312], ["Si", 0.625, 0.625, 0.312], ["Si", 0.875, 0.875, 0.312], ["Si", 0.0, 0.0, 0.2674], ["Si", 0.25, 0.25, 0.2674], ["Si", 0.0, 0.5, 0.2674], ["Si", 0.25, 0.75, 0.2674], ["Si", 0.5, 0.0, 0.2674], ["Si", 0.75, 0.25, 0.2674], ["Si", 0.5, 0.5, 0.2674], ["Si", 0.75, 0.75, 0.2674], ["Si", 0.125, 0.375, 0.2229], ["Si", 0.375, 0.125, 0.2229], ["Si", 0.125, 0.875, 0.2229], ["Si", 0.375, 0.625, 0.2229], ["Si", 0.625, 0.375, 0.2229], ["Si", 0.875, 0.125, 0.2229], ["Si", 0.625, 0.875, 0.2229], ["Si", 0.875, 0.625, 0.2229], ["Si", 0.0, 0.25, 0.1783], ["Si", 0.25, 0.0, 0.1783], ["Si", 0.0, 0.75, 0.1783], ["Si", 0.25, 0.5, 0.1783], ["Si", 0.5, 0.25, 0.1783], ["Si", 0.75, 0.0, 0.1783], ["Si", 0.5, 0.75, 0.1783], ["Si", 0.75, 0.5, 0.1783], ["Si", 0.125, 0.125, 0.1337], ["Si", 0.375, 0.375, 0.1337], ["Si", 0.125, 0.625, 0.1337], ["Si", 0.375, 0.875, 0.1337], ["Si", 0.625, 0.125, 0.1337], ["Si", 0.875, 0.375, 0.1337], ["Si", 0.625, 0.625, 0.1337], ["Si", 0.875, 0.875, 0.1337], ["Si", 0.9971, 0.0019, 0.0874], ["Si", 0.25, 0.2489, 0.0896], ["Si", 0.9993, 0.4984, 0.087], ["Si", 0.2503, 0.7499, 0.0881], ["Si", 0.5014, 0.9961, 0.0879], ["Si", 0.7536, 0.2463, 0.0881], ["Si", 0.4995, 0.503, 0.0893], ["Si", 0.7519, 0.7449, 0.0883], ["Si", 0.1267, 0.3716, 0.0432], ["Si", 0.3719, 0.1204, 0.0451], ["Si", 0.1237, 0.8734, 0.0438], ["Si", 0.3733, 0.6245, 0.0422], ["Si", 0.6236, 0.3714, 0.0471], ["Si", 0.8722, 0.1257, 0.0384], ["Si", 0.6276, 0.8692, 0.0427], ["Si", 0.869, 0.6158, 0.0404], ["Si", 0.0246, 0.2311, 0.996], ["Si", 0.226, 0.0209, 0.0003], ["Si", 0.9798, 0.7649, 0.0012], ["Si", 0.2768, 0.4698, 0.9996], ["Si", 0.4839, 0.263, 0.0046], ["Si", 0.77, 0.9682, 0.9964], ["Si", 0.5242, 0.7254, 0.9981], ["Si", 0.7182, 0.5022, 0.9968], ["Zr", 0.7483, 0.2663, 0.698], ["O", 0.2973, 0.7663, 0.7434], ["O", 0.2559, 0.2764, 0.7936], ["O", 0.422, 0.8389, 0.6734], ["O", 0.2743, 0.7944, 0.4941], ["O", 0.9687, 0.4934, 0.495], ["O", 0.3901, 0.5283, 0.5944], ["O", 0.3557, 0.1262, 0.8542], ["O", 0.0687, 0.6736, 0.7004], ["O", 0.5156, 0.9342, 0.7472], ["O", 0.4269, 0.4848, 0.8933], ["O", 0.0283, 0.0322, 0.4967], ["Zr", 0.3834, 0.3138, 0.8524], ["O", 0.6482, 0.9107, 0.8218], ["O", 0.7462, 0.8793, 0.7253], ["Zr", 0.4707, 0.9825, 0.8198], ["Zr", 0.3746, 0.3086, 0.7373], ["Zr", 0.9435, 0.6904, 0.8962], ["O", 0.9384, 0.2707, 0.5518], ["Zr", 0.6334, 0.1325, 0.9101], ["O", 0.8367, 0.7036, 0.6759], ["O", 0.7665, 0.7215, 0.5777], ["O", 0.5087, 0.7772, 0.9463], ["O", 0.8601, 0.5823, 0.8474], ["O", 0.2037, 0.9828, 0.6653], ["Zr", 0.9956, 0.0792, 0.6554], ["O", 0.2669, 0.71, 0.9137], ["Zr", 0.8404, 0.8193, 0.6223], ["O", 0.2546, 0.6266, 0.6543], ["O", 0.1098, 0.9469, 0.843], ["O", 0.7233, 0.705, 0.488], ["O", 0.2985, 0.288, 0.6311], ["Zr", 0.93, 0.5441, 0.6803], ["Zr", 0.7515, 0.2705, 0.561], ["O", 0.5308, 0.98, 0.89], ["O", 0.8572, 0.0177, 0.62], ["Zr", 0.4224, 0.6943, 0.619], ["O", 0.2024, 0.3818, 0.7182], ["O", 0.9511, 0.2232, 0.6962], ["O", 0.4673, 0.059, 0.6203], ["Zr", 0.3422, 0.9553, 0.7184], ["O", 0.8694, 0.8688, 0.8755], ["O", 0.4678, 0.9666, 0.4931], ["O", 0.7165, 0.9862, 0.9454], ["Zr", 0.7054, 0.6116, 0.8059], ["O", 0.2654, 0.0492, 0.5571], ["O", 0.8825, 0.8734, 0.9877], ["Zr", 0.1901, 0.1059, 0.8219], ["O", 0.876, 0.8746, 0.4614], ["O", 0.7595, 0.6945, 0.9183], ["O", 0.9752, 0.4664, 0.7399], ["Zr", 0.5935, 0.8032, 0.6992], ["O", 0.2212, 0.3483, 0.887], ["Zr", 0.6546, 0.622, 0.5378], ["O", 0.8351, 0.2223, 0.4404], ["O", 0.1985, 0.2308, 0.4899], ["Zr", 0.1446, 0.7933, 0.6466], ["O", 0.5369, 0.5359, 0.4957], ["Zr", 0.651, 0.0639, 0.6255], ["Zr", 0.2443, 0.5995, 0.7249], ["Zr", 0.2484, 0.5334, 0.9142], ["O", 0.0578, 0.7125, 0.8427], ["O", 0.1816, 0.5963, 0.7874], ["O", 0.2884, 0.9655, 0.9557], ["O", 0.3742, 0.3789, 0.4629], ["Zr", 0.6866, 0.8469, 0.8877], ["O", 0.7295, 0.4494, 0.9463], ["Zr", 0.1051, 0.1515, 0.5357], ["O", 0.6232, 0.1204, 0.4549], ["O", 0.4047, 0.4988, 0.7209], ["O", 0.5653, 0.3221, 0.7135], ["O", 0.0146, 0.3789, 0.8179], ["Zr", 0.6996, 0.0292, 0.7621], ["O", 0.3575, 0.8457, 0.8464], ["Zr", 0.6153, 0.5483, 0.9049], ["O", 0.8699, 0.9705, 0.7837], ["O", 0.384, 0.3643, 0.9861], ["O", 0.7693, 0.2142, 0.7661], ["O", 0.6044, 0.6015, 0.9836], ["O", 0.0624, 0.5227, 0.8976], ["O", 0.7625, 0.4551, 0.6836], ["O", 0.0234, 0.4869, 0.6274], ["O", 0.5596, 0.1337, 0.7943], ["Zr", 0.9227, 0.8192, 0.7344], ["O", 0.7805, 0.1275, 0.8668], ["Zr", 0.0372, 0.3354, 0.8875], ["O", 0.8649, 0.67, 0.7707], ["O", 0.9847, 0.2916, 0.9488], ["Zr", 0.9711, 0.4561, 0.5577], ["O", 0.2845, 0.8139, 0.5984], ["O", 0.1286, 0.632, 0.4599], ["O", 0.0968, 0.1402, 0.6068], ["Zr", 0.5947, 0.5115, 0.7119], ["O", 0.4716, 0.364, 0.7967], ["O", 0.9867, 0.901, 0.677], ["Zr", 0.0634, 0.3026, 0.7541], ["O", 0.1523, 0.4146, 0.5598], ["O", 0.5564, 0.2007, 0.9631], ["Zr", 0.9283, 0.0231, 0.8421], ["Zr", 0.6482, 0.3039, 0.8086], ["O", 0.0538, 0.1348, 0.7784], ["O", 0.6058, 0.6913, 0.8575], ["Zr", 0.2954, 0.1084, 0.6222], ["Zr", 0.2356, 0.4511, 0.6145], ["O", 0.5616, 0.6395, 0.6634], ["O", 0.296, 0.986, 0.7837], ["O", 0.0801, 0.8554, 0.7624], ["O", 0.6875, 0.3082, 0.5022], ["O", 0.6822, 0.0935, 0.6962], ["O", 0.1262, 0.1239, 0.9838], ["O", 0.5561, 0.2591, 0.8703], ["O", 0.3528, 0.1408, 0.7099], ["O", 0.6625, 0.8788, 0.6415], ["O", 0.0199, 0.7665, 0.6049], ["O", 0.7744, 0.4697, 0.5635], ["Zr", 0.3667, 0.8843, 0.5379], ["Zr", 0.9989, 0.5626, 0.8027], ["O", 0.6665, 0.4592, 0.8518], ["O", 0.0263, 0.712, 0.9543], ["O", 0.6948, 0.4564, 0.7702], ["O", 0.6076, 0.6692, 0.7497], ["O", 0.5008, 0.7497, 0.5612], ["Zr", 0.1938, 0.8005, 0.807], ["Zr", 0.3682, 0.8578, 0.9133], ["O", 0.7252, 0.2469, 0.6308], ["O", 0.048, 0.1614, 0.8655], ["O", 0.6773, 0.106, 0.5634]]}, "definitions": "The barrier for holes is the channel's valence edge less the insulator's, and that for electrons is the insulator's conduction edge less the channel's. By our own rule, the glass's valence edge passes over one filled level for every 20 anions, which in oxides usually puts it 0.2 to 0.7 eV under the highest, and with nitrogen can put it further. Its conduction edge passes over up to as many empty levels that are spread over fewer than ten atoms.", "run_times": ["r²SCAN and HSE06 on the channel's crystal in our DFT code (8 atoms): 26 s on 16 vCPUs (Intel Xeon).", "melt, quench and vibrations of the glass with PET-MAD, 6 runs (99 atoms): 888 to 1,535 s each on 4 vCPUs (AMD EPYC, Intel Xeon).", "r²SCAN relaxation of the glass in our DFT code, 6 runs (99 atoms): 70 to 394 s each on 16 vCPUs (AMD EPYC, Intel Xeon).", "levels of the glass in our DFT code, once with HSE06 and twice with dielectric-dependent PBE0, 6 runs (99 atoms): 195 to 486 s each on 16 vCPUs (AMD EPYC, Intel Xeon).", "melt and quench of the insulator on the channel with PET-MAD, 10 runs (215 atoms): 505 to 852 s each on 16 vCPUs (AMD EPYC, Intel Xeon).", "r²SCAN dynamics of the stack in our DFT code, 390 runs (215 atoms): 417 to 3,353 s each on 16 vCPUs (AMD EPYC, Intel Xeon).", "r²SCAN relaxation of the stack in our DFT code, 20 runs (215 atoms): 92 to 447 s each on 16 vCPUs (AMD EPYC, Intel Xeon)."]}